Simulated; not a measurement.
{"formula": "Na2Mn(SO4)2", "space_group": "C2/c", "property": "orbital make-up of the electronic states", "method": {"name": "r²SCAN+U (U = 1.7 eV on Mn), with Löwdin's projections of the states", "program": "our DFT code", "known_error": "In our tests on eleven compounds of Cr to Ni, VASP's U, which acts on other orbitals than our DFT code's, gave the d states 1 to 9 points more of the valence edge, in one made the lowest empty state another band's, and moved the d states' centre up by up to 0.4 eV and the anion's p down by up to 0.6 in the five where those were compared, while another choice of orbitals often changes a share by 10 to 60% of itself."}, "notes": ["Our DFT code projects the states on free atoms' orbitals, made orthogonal by Löwdin's method, and our own script averages over energy, so counts and shares are approximate.", "A shell's centre is the mean energy of the middle 80% of its filled states, over all its element's atoms, and its marks are the means around their 10% and 90% points. Its count includes its share of the bonds, so a formally empty shell has one too.", "What a shell has below the lowest energy that is counted, as in the 2s bands of N, O and F, is left out, so its count can be short.", "Energies are from the valence-band top, and states are counted down to −12 eV. A shell may have gaps between its marks, so its centre is a mean and needn't be a level. Weight in a distant band can pull a mark far out, and the centre too.", "The U lowers the filled states of the shell that it acts on and raises the empty ones, so these figures depend on its size.", "The shares of the highest filled and the lowest empty state are means over any states that are degenerate with them. Those within 0.3 eV can differ, since a flatter band nearby can outweigh that state.", "The remaining notes are on the crystal's structure and ground state.", "In our tests on oxides of divalent Mn or Ni, the gap in r²SCAN with a U was mostly too narrow, by up to 1.8 eV.", "r²SCAN+U can choose the wrong magnetic order, or give one to a crystal that really has none."], "caution": "Some of these results are doubtful; see the notes after them.", "structure": {"cell": {"a": 10.065, "b": 8.132, "c": 8.676, "beta": 116.68}, "sites": [["Na", "8f", 0.137, 0.0531, 0.4404], ["Mn", "4e", 0, 0.5789, 0.25], ["S", "8f", 0.1901, 0.2866, 0.1872], ["O", "8f", 0.1111, 0.1278, 0.1409], ["O", "8f", 0.1463, 0.3951, 0.0357], ["O", "8f", 0.1464, 0.2387, 0.731], ["O", "8f", 0.1543, 0.3689, 0.3173]], "relaxed_in": "r²SCAN+U (U = 1.7 eV on Mn)", "starting_structure": "a calculated one from the Materials Project"}, "values": {"filled_shells": {"Mn 3d": {"electrons_per_atom": 5.1, "centre_eV": -1.91, "lower_mark_eV": -4.6, "upper_mark_eV": -0.3}, "S 3p": {"electrons_per_atom": 1.2, "centre_eV": -6.99, "lower_mark_eV": -7.5, "upper_mark_eV": -4.8}, "O 2p": {"electrons_per_atom": 5.0, "centre_eV": -3.71, "lower_mark_eV": -7.6, "upper_mark_eV": -1.3}}, "shares_within_0.3_eV_of_the_valence_band_top_percent": {"Mn 3d": 51, "O 2p": 45, "S 3p": 1, "the rest": 4}, "shares_within_0.3_eV_of_the_conduction_band_bottom_percent": {"Mn 3d": 22, "O 2p": 3, "S 3p": 1, "the rest": 74}, "shares_of_the_highest_filled_state_percent": {"Mn 3d": 49, "O 2p": 47, "S 3p": 1, "the rest": 3}, "shares_of_the_lowest_empty_state_percent": {"Mn 3d": 7, "O 2p": 2, "the rest": 91}}, "ground_state": {"method": "r²SCAN+U", "program": "our DFT code", "energy_above_hull_meV_per_atom": 1, "magnetic_order": "antiferromagnetic"}, "notes_on_the_results": {"notes": ["The rest of the states lies in shells that aren't named, such as most elements' outer s, or in no orbital, as between the atoms. At the conduction-band bottom it is so large that the named shells are a poor description. Most metals' empty p shells aren't projected on, so their neighbours' counts and shares take in part of that weight."]}, "run_times": {"this_property": ["Our DFT code, r²SCAN+U single point with density of states (52 atoms, 36 k-points, 7×7×7 k-mesh for the density of states, spin-polarised): 5.0 min on 16 vCPUs (AMD EPYC)."]}}